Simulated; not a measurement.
{"formula": "Pd5Zn2Sb", "space_group": "Fmm2", "property": "Bader charges", "method": {"name": "r²SCAN, with Bader's analysis of the density", "program": "our DFT code", "known_error": "In our tests on over 100 crystals, our DFT code's and VASP's mean charges of an element differed by 0.01 e in the median, and by about 0.3 e at most, in perchlorates, where our DFT code's match a calculation with all the electrons."}, "notes": ["Sites are numbered by element in the order of the structure's list, and are given only where an element's atoms differ by 0.05 e or more.", "A Bader charge is not an oxidation state: in a salt it's usually smaller, and in an alloy it also counts how the atoms share the space.", "Our own script averages the atoms' charges, and gives any maximum of the density on a bond between two like atoms of a non-metal or metalloid to those atoms.", "Electrons between the atoms, as in an electride, count as an atom's unless the density has a maximum there.", "The values leave out spin–orbit coupling."], "values": {"mean_charges_e": {"Pd": -0.31, "Zn": 0.48, "Sb": 0.59}, "charges_of_unlike_sites_e": {"Pd1": -0.21, "Pd2": -0.34, "Pd3": -0.33}, "mean_basin_volumes_Å3": {"Pd": 16.3, "Zn": 12.1, "Sb": 17.0}}, "structure": {"cell": {"a": 5.662, "b": 9.204, "c": 9.407}, "sites": [["Pd", "4a", 0, 0, 0], ["Pd", "8b", 0.25, 0.25, 0.0621], ["Pd", "8d", 0.2421, 0, 0.2548], ["Zn", "8c", 0, 0.2376, 0.8072], ["Sb", "4a", 0, 0, 0.5078]], "relaxed_in": "r²SCAN", "starting_structure": "a calculated one from the Alexandria database"}, "ground_state": {"method": "r²SCAN", "program": "our DFT code", "energy_above_hull_meV_per_atom": 107, "magnetic_order": "none"}, "notes_on_the_results": {"notes": ["The remaining notes are on the crystal's structure and ground state.", "The crystal's relaxation began in space group Cm with 8 atoms in the primitive cell, and ended within 0.03 Å of the higher symmetry of space group Fmm2."]}, "run_times": {"this_property": ["Our DFT code, r²SCAN single point with Bader charges (8 atoms, 9×9×9 k-mesh): 36 s on 16 vCPUs (Intel Xeon)."]}}